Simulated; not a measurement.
{"formula": "ScZr2Ru", "space_group": "P4mm", "property": "optical response and colour of a metal", "method": {"name": "r²SCAN", "program": "dft", "known_error": "In our tests on 21 metals, its reflectance near 633 nm missed the measured one by 4 percentage points in the median, but by 19 to 28 in copper, TiN and AuAl₂, and in an earlier test by 38 in VN."}, "notes": ["The spectrum is that of independent particles, without local fields or spin–orbit coupling. The free electrons' damping isn't calculated, but taken as 0.1 eV. The transitions between bands are smeared by 0.1 eV, and their lifetimes, which would smooth peaks and dips, are left out.", "A reflectance is a flat surface's at normal incidence, and the colour is that of its mirror reflection in daylight. They and ε are means over polarisations. The film is free-standing and has that mean ε, and the sunlight is AM1.5G. The sphere is far smaller than the wavelength, and a value for a range is a mean over photon energy. The dip is the lowest clear local minimum from 390 to 750 nm, and its place is only rough.", "The lowest plasmon is taken as the first energy at which ε₁ rises through zero with an ε₂ under 2, or under 5 if that zero is sharp. The strongest peak of energy loss can lie far higher. Over 8 eV ε₁ often grazes zero, so the plasmon can be many eV wide, and another zero could have counted. Its energy hasn't been tested against measurement."], "structure": {"cell": {"a": 3.256, "c": 7.707}, "sites": [["Sc", "1a", 0, 0, 0], ["Zr", "1a", 0, 0, 0.4071], ["Zr", "1b", 0.5, 0.5, 0.6828], ["Ru", "1b", 0.5, 0.5, 0.2006]], "relaxed_in": "r²SCAN", "starting_structure": "a calculated one from the Alexandria database"}, "values": {"unscreened_plasma_energy_of_free_electrons_eV": 3.25, "least_unscreened_plasma_energy_over_polarisations_eV": 2.48, "polarisation_of_plasmon_and_onset": "across c", "lowest_plasmon_eV": 12.59, "interband_onset_eV": null, "reflectance_percent": {"450 nm": 51, "550 nm": 47, "633 nm": 54, "650 nm": 55}, "permittivity_at_633_nm": {"ε1": -1.8, "ε2": 18}, "dip_in_reflectance": {"wavelength_nm": 540, "reflectance_percent": 47}, "interband_ε2": {"0.5 eV": 42, "0.75 eV": 75, "1 eV": 51, "1.25 eV": 39, "1.5 eV": 30, "2 eV": 17, "3 eV": 17, "5 eV": 10}, "plasmonic_quality_−ε1/ε2_at_633_nm": 0.1, "colour_CIELAB": {"L*": 76, "a*": 4, "b*": -2, "C*": 5}, "sunlight_absorbed_by_an_opaque_piece_percent": 41, "daylight_through_a_10_nm_film_percent": 26, "width_of_hyperbolic_range_eV": 0.0, "absorption_of_a_small_sphere_in_water_um2_per_um3": {"400 to 700 nm": 14, "700 to 1350 nm": 4.5}, "mean_interband_ε2_from_800_to_2500_nm": 49}, "ground_state": {"method": "r²SCAN", "program": "dft", "energy_above_hull_meV_per_atom": 45, "magnetic_order": "none"}, "notes_on_the_results": {"notes": ["The free electrons' plasma energy is 3.25 eV (3.6 across c and 2.5 along c). The plasmon is given for light polarised across c, where the crystal conducts best. That polarisation's ε₁ first rises through zero at 0.47 eV, but with an ε₂ of 48 that is too damped to count as a plasmon. The lowest zero that is sharp, or has little loss, is the plasmon at 12.59 eV.", "Up to 8 eV, the mean ε₂ of the transitions between bands has local peaks of 76 at 0.8 eV and 20 at 2.6 eV. For light polarised across c, the ε₂ of the transitions between bands is already over 1 at 0.3 eV, the lowest energy that is looked at, so no onset is given. A clear window, in which it stays under 1 just above the plasmon, is looked for only where the plasmon lies under 5 eV.", "At 633 nm, by axis, ε is 1.2 + 18i across c and −7.9 + 19i along c. Depending on the polarisation, it reflects 51% across c and 62% along c, a contrast of 11 points.", "The absorption of a small sphere of it in water has no strong, clear peak between 0.5 and 5 eV, but rises to 49 μm² per μm³ by 5 eV. The sphere's plasmon needs ε₁ near −3.5 and a small ε₂.", "From 2.63 eV to 3.46 eV, ε₁ is negative for one polarisation and positive for another, and that is the widest of several such stretches. But to count as hyperbolic it has to be larger in size than ε₂ in both, and no such range is 0.05 eV wide. Within that stretch it comes nearest at 3.16 eV, where ε is −2.2 + 16i across c and 3.4 + 16i along c."]}, "run_times": {"this_property": ["r²SCAN single point with independent-particle optics (4 atoms, 726 k-points, 363-point k-mesh for the optics, 71 bands, k·p interpolation between the k-points): 21 s on 4 vCPUs (AMD EPYC)."]}}